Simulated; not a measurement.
{"formula": "CaNb2O6", "space_group": "Pbcn", "property": "the electronic permittivity and Born charges in a chosen functional, on the same structure", "method": {"name": "the electrons' response, starting from the crystal as relaxed in r²SCAN", "program": "our DFT code", "settings": {"functional": "pbesol"}, "run_in": "PBEsol", "as_run": ["Our DFT code calculated the response to a field by perturbation theory in PBEsol, on the structure from r²SCAN."], "by_quantity": ["birefringence: PBEsol, on the structure from r²SCAN, of the electrons alone, at long wavelengths; in size", "electronic permittivity: PBEsol, on the structure from r²SCAN", "refractive index: PBEsol, on the structure from r²SCAN, of the electrons alone, at long wavelengths"], "in_general": "Perturbation theory in the chosen functional, with no U, gives the electrons' response to a uniform field, with local fields and exchange and correlation. The structure and magnetic order stay the ground state's, so a difference between functionals is the electrons' alone. Against about 20 crystals' measurements, the mean permittivity in PBEsol was typically 10% high, in r²SCAN 4% high and in HSE06 2% off, more at narrow gaps. Our DFT code, or in a repeat VASP, gives the permittivity and the Born charges, and our own scripts impose the crystal's symmetry and the charges' sum rule, and take square roots for the indices."}, "notes": ["Our DFT code calculated the response to a field by perturbation theory in PBEsol, on the structure from r²SCAN."], "structure": {"cell": {"a": 15.001, "b": 5.784, "c": 5.218}, "sites": [["Ca", "4c", 0, 0.2221, 0.25], ["Nb", "8d", 0.1651, 0.3138, 0.7009], ["O", "8d", 0.0884, 0.0986, 0.5954], ["O", "8d", 0.0997, 0.4304, 0.9916], ["O", "8d", 0.243, 0.3599, 0.3766]], "relaxed_in": "r²SCAN", "starting_structure": "a measured one from the Crystallography Open Database"}, "values": {"electronic_permittivity_in_PBEsol": 4.73, "refractive_index_in_PBEsol": 2.175, "birefringence_in_PBEsol": 0.135}, "notes_on_the_results": {"notes": ["Electronic permittivity ε∞, with the ions held: 4.52 along a, 4.57 along b and 5.11 along c, with a mean of 4.73. Well below the gap and above the vibrations, the mean gives a refractive index of 2.175, and the birefringence is 0.135.", "Born charges in e, as means over directions: Ca +2.97 (principal values +2.51, +2.54 and +3.84), Nb +5.62 (principal values +4.47, +5.75 and +6.65), O1 −2.09 (principal values −3.75, −1.46 and −1.06), O2 −2.53 (principal values −4.16, −2.14 and −1.29), O3 −2.49 (principal values −4.50, −2.18 and −0.78)."]}, "run_times": {"this_calculation": ["Our DFT code, PBEsol single point (36 atoms, 24 k-points): 19 s on 4 vCPUs (AMD EPYC).", "Our DFT code, PBEsol DFPT permittivity and Born charges with their ground state (36 atoms, 24 k-points, 96-point k-mesh for the field's response in a reduced basis): 1.8 min on 16 vCPUs (AMD EPYC).", "Together these used 30 vCPU-minutes."]}}